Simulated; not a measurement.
{"formula": "CsGeTaS5", "space_group": "P-1", "property": "refractive index and optical absorption", "method": {"name": "r²SCAN+rVV10 by independent particles, moved to HSE06's gap, without excitons, local fields, phonons or spin–orbit coupling", "program": "dft", "known_error": "In our tests on 54 crystals with direct gaps over 1.2 eV, it missed the refractive index measured below the gap by 3% on average, while Abbe numbers were about a quarter too high, and absorption near the edge was often only half the measured."}, "notes": ["The onsets share the error of HSE06's gap. In our tests on 150 semiconductors to which it gave 1 to 4 eV, HSE06 missed the measured gap by 0.3 eV on average, and was up to about 1 eV too narrow in ionic ones.", "The remaining notes are on the crystal's structure and ground state.", "The gap in r²SCAN+rVV10 is typically 20 to 30% too narrow, by our tests."], "structure": {"cell": {"a": 7.036, "b": 7.181, "c": 9.189, "alpha": 69.43, "beta": 77.63, "gamma": 74.09}, "sites": [["Cs", "2i", 0.0921, 0.3666, 0.3175], ["Ge", "2i", 0.4786, 0.7036, 0.3749], ["Ta", "2i", 0.2606, 0.9712, 0.9949], ["S", "2i", 0.0671, 0.7736, 0.9663], ["S", "2i", 0.1918, 0.8695, 0.2897], ["S", "2i", 0.2832, 0.1265, 0.7054], ["S", "2i", 0.4261, 0.6162, 0.6396], ["S", "2i", 0.4268, 0.2467, 0.9945]], "relaxed_in": "r²SCAN+rVV10", "starting_structure": "a calculated one from the Materials Project"}, "values": {"refractive_index_at_long_wavelengths": 2.6, "electronic_permittivity": 6.81, "refractive_index_at_589_nm": 3.05, "refractive_index_at_589_nm_by_polarisation": {"at 40° from b": 2.62, "at 52° from b": 2.84, "at 14° from a": 3.67}, "birefringence_at_long_wavelengths": 0.611, "birefringence_at_589_nm": 1.054, "abbe_number": null, "onset_of_direct_absorption_at_1_per_μm_eV": 1.78, "onset_above_band_gap_eV": 0.07, "onset_of_direct_absorption_at_10_per_μm_eV": 2.07, "direct_absorption_at_589_nm_per_μm": 11, "efficiency_of_an_ideal_solar_cell_0.5_μm_thick_by_direct_absorption_percent": 26.6}, "ground_state": {"method": "r²SCAN+rVV10", "program": "dft", "energy_above_hull_meV_per_atom": 0, "magnetic_order": "none"}, "notes_on_the_results": {"notes": ["Every transition is moved up by 0.47 eV, which makes the least direct gap 1.72 eV, as in HSE06. That is also its band gap, to within 0.02 eV.", "The transition across r²SCAN+rVV10's least direct gap, at Γ, is weak: its Kane energy 2|p|²/m is 0.54 eV, as a mean over polarisations. The first transition at that point whose mean Kane energy is 1 eV or more lies 0.14 eV higher.", "Some polarisation reaches 1 per μm at 1.73 eV, and at 2.11 eV all of them do, a spread of 0.39 eV. The first polarisation lies at 23° from a and the last nearly perpendicular to the ab plane, 78° apart.", "Up to 9 eV, the mean ε₂, smoothed, has peaks of 3.4 at 2.2 eV, 7.3 at 3.0 eV, 6.9 at 7.0 eV and 6.8 at 8.1 eV.", "Light of 589 nm lies above the direct gap, so the index there is the real part of a complex one, which we haven't tested and which can change fast with the wavelength. The mean index doesn't rise from 656 nm to 486, where it is 3.16 and 2.95, so it has no Abbe number.", "The mean indices, the absorption, its onsets and the efficiency are from n and k averaged over the three principal polarisations, whose permittivities are the eigenvalues of the complex tensor. The electronic permittivity is the mean of those eigenvalues in the static limit, and so needn't be the mean index squared. At 589 nm the three polarisations have indices of 2.64, 2.84 and 3.67, and coefficients 4πk/λ of 3.0, 2.0 and 29 per μm. The principal polarisations aren't all linear here, so their indices differ from those of linear ones, which give the birefringence. The onsets that are given for single polarisations are for linear ones, which needn't be these. Where the polarisations differ much, a real film or powder can be far from their mean, depending on its grains' size and orientation.", "Sunlight (AM1.5G) offers 22.2 mA/cm² above the band gap of 1.71 eV, of which a film 500 nm thick on a mirror, with no reflection at its front, absorbs 20.5. With only the radiative loss of a perfect absorber with that gap, a film's efficiency would be 26.6%."]}, "run_times": {"this_property": ["HSE06 single point with band energies (16 atoms, 48 k-points, bands at 5 k-points): 26 s on 32 vCPUs (AMD EPYC).", "r²SCAN+rVV10 single point with independent-particle optics, 2 runs (16 atoms, 48 k-points): 18 s (1 k-point for the optics, 35 empty bands) and 4.7 min (85 empty bands) on 16 vCPUs (AMD EPYC).", "Together these used 94 vCPU-minutes."]}}